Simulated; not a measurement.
{"formula": "TaO", "space_group": "Pm-3m", "property": "plasma frequency and Fermi velocity", "method": {"name": "r²SCAN", "program": "The DFT code and BoltzTraP2 26.3.1", "known_error": "In our tests on 28 metals, its plasma frequencies missed the measured ones by 13% in the median and were mostly too high, most of all in the magnets Fe and FeSn, at 1.7 and 2.6 times the measured."}, "notes": ["BoltzTraP2 interpolated the bands from 110 irreducible k-points. The sums over the Fermi surface are at 300 K, without spin–orbit coupling. The plasma frequency is Drude's, unscreened. All electrons are taken to have one mean free path λ, which isn't calculated. Correlations that make electrons heavier are left out."], "structure": {"cell": {"a": 4.208}, "sites": [["Ta", "3c", 0, 0.5, 0.5], ["O", "3d", 0.5, 0, 0]], "relaxed_in": "r²SCAN", "starting_structure": "a calculated one from the Alexandria database"}, "values": {"plasma_frequency_eV": 5.32, "rms_fermi_velocity_1e5_m_per_s": 7.12, "resistivity_times_mean_free_path_1e-16_ohm_m2": 12.8}, "ground_state": {"method": "r²SCAN", "program": "dft", "energy_above_hull_meV_per_atom": 23, "magnetic_order": "none"}, "run_times": {"this_property": ["r²SCAN single point with band energies, 3 runs (6 atoms, 686 k-points): from 6 s (bands at 56 k-points) to 16 s (bands at 320 k-points) on 4 vCPUs (AMD EPYC), summing to 30 s.", "BoltzTraP2, band interpolation and Boltzmann transport, 2 runs (6 atoms, 5 bands): 10 s (56 irreducible k-points) and 12 s (110 irreducible k-points) on 4 vCPUs (AMD EPYC).", "Together these used 3.5 vCPU-minutes."]}}